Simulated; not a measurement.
{"formula": "In4GaI5", "space_group": "I4/m", "property": "Bader charges", "method": {"name": "r²SCAN+rVV10, with Bader's analysis of the density", "program": "our DFT code", "known_error": "In our tests on over 100 crystals, our DFT code's and VASP's mean charges of an element differed by 0.01 e in the median, and by about 0.3 e at most, in perchlorates, where our DFT code's match a calculation with all the electrons."}, "notes": ["A Bader charge is not an oxidation state: in a salt it's usually smaller, and in an alloy it also counts how the atoms share the space.", "Our own script averages the atoms' charges, and gives any maximum of the density on a bond between two like atoms of a non-metal or metalloid to those atoms.", "The values leave out spin–orbit coupling.", "The remaining notes are on the crystal's structure and ground state.", "The gap of a halide in r²SCAN+rVV10 is typically 25 to 35% too narrow, by our tests."], "values": {"mean_charges_e": {"In": 0.62, "Ga": 0.56, "I": -0.61}, "mean_basin_volumes_Å3": {"In": 31.9, "Ga": 25.4, "I": 48.2}}, "structure": {"cell": {"a": 10.761, "c": 6.801}, "sites": [["In", "8h", 0.1975, 0.4048, 0], ["Ga", "2a", 0, 0, 0], ["I", "2b", 0, 0, 0.5], ["I", "8h", 0.1032, 0.7157, 0]], "relaxed_in": "r²SCAN+rVV10", "starting_structure": "a calculated one from the Alexandria database"}, "ground_state": {"method": "r²SCAN+rVV10", "program": "our DFT code", "energy_above_hull_meV_per_atom": 81, "magnetic_order": "none"}, "notes_on_the_results": {"notes": ["The remaining notes are on the crystal's structure and ground state.", "The crystal's relaxation began in space group I4 with 10 atoms in the primitive cell, and ended within 0.03 Å of the higher symmetry of space group I4/m."]}, "run_times": {"this_property": ["Our DFT code, r²SCAN+rVV10 single point with Bader charges (10 atoms, 96 k-points): 49 s on 4 vCPUs (Intel Xeon)."]}}